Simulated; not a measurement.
{"formula": "UPSe", "space_group": "P4/nmm", "property": "phonon-limited electrical resistivity", "method": {"name": "An attempt at harmonic phonons and their coupling to each spin's electrons by linear response in PBEsol, without spin–orbit coupling", "program": "dft", "known_error": "It leaves out magnons and disorder of the spins, and in our tests it gave 0.24 to 0.79 times the measured resistivities of seven magnets that are ordered at 300 K, and Fe's current a polarisation of 21%, against 77% measured in a film (arXiv:2412.20531), but no crystal in those tests has f electrons among its bands."}, "notes": ["It's in PBEsol since we don't run r²SCAN's linear response on magnets.", "The remaining notes are on the crystal's structure and ground state.", "A partly filled 5f shell has several states in r²SCAN, and a calculation can end in one that is up to 0.1 eV per atom above the lowest, with another gap and another ranking of the magnetic orders. In our tests, r²SCAN's volumes for metals with moments on uranium ran from 4% too small to 7% too large.", "DFT can miss strong correlation in the 5f bands of uranium, so the real states at the Fermi level may be quite different.", "r²SCAN can give a metal moments that are too large, or that the real one lacks, and can choose the wrong order."], "caution": "The crystal's structure or ground state is in some doubt; see the notes after the results.", "structure": {"origin_choice": 2, "cell": {"a": 3.898, "c": 8.596}, "sites": [["U", "2c", 0.25, 0.25, 0.2552], ["P", "2a", 0.75, 0.25, 0], ["Se", "2c", 0.25, 0.25, 0.6297]], "relaxed_in": "r²SCAN", "starting_structure": "a measured one from the Crystallography Open Database"}, "values": {"resistivity_300K_microohm_cm": null}, "ground_state": {"method": "r²SCAN", "program": "dft", "energy_above_hull_meV_per_atom": 0, "magnetic_order": "ferromagnetic", "kind_of_order_is_decided_in_this_method": false}, "notes_on_the_results": {"notes": ["No value is given. In PBEsol it has an imaginary harmonic phonon, of 9.6i meV at q = (0.33, 0.33, 0) in the reciprocal axes of the cell that is given. In this magnetic order the crystal may distort, or be held by its atoms' own motion, or the functional may be wrong. In that phonon, P has 91% of the atoms' mean square displacement. That displacement is 91% in the plane of a and b. Of the mean square motion between P and its nearest neighbours (P and U), 62% is along the bonds and the rest across them. The run stops at the first phonon past about 2.5i meV, so any that it hadn't reached may be more strongly imaginary. For the linear response, the crystal was first relaxed again in PBEsol, where its volume is 9.5% smaller and its cell's proportions change by 5%. The moments within its atoms' spheres are 22% below the ground state's, and its net moment is 2.03 μB per formula unit, against the ground state's 2.49. PBEsol treats the f electrons of U as ordinary band electrons, which is wrong where they are nearly localised.", "The remaining notes are on the crystal's structure and ground state.", "The ground state's moments on uranium are the spins alone, without the orbital moments that spin–orbit coupling brings. The real moments on uranium, and their order, may be quite different, and in many such metals they vanish.", "The magnetic order is undecided, since the lowest states are too close to rank with confidence."]}, "run_times": {"this_property": ["PBEsol single point, 2 runs (6 atoms, spin-polarised): 15 s (64 k-points) and 15 s (726 k-points) on 4 vCPUs.", "PBEsol relaxation, 2 runs (6 atoms, 294 k-points, spin-polarised): 24 s (2 steps) and 70 s (7 steps) on 4 vCPUs (AMD EPYC).", "PBEsol DFPT electron–phonon coupling with its ground state and Boltzmann resistivity, stopped early after an imaginary phonon (6 atoms, 486 k-points, 18-point q-mesh, spin-polarised): 9.6 min on 60 vCPUs (Intel Xeon).", "Together these used 9.7 vCPU-hours."]}}